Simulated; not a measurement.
{"formula": "Sr3NiZn3", "space_group": "C2/m", "property": "Bader charges", "method": {"name": "r²SCAN, with Bader's analysis of the density", "program": "our DFT code", "known_error": "In our tests on over 100 crystals, our DFT code's and VASP's mean charges of an element differed by 0.01 e in the median, and by about 0.3 e at most, in perchlorates, where our DFT code's match a calculation with all the electrons."}, "notes": ["Sites are numbered by element in the order of the structure's list, and are given only where an element's atoms differ by 0.05 e or more.", "A Bader charge is not an oxidation state: in a salt it's usually smaller, and in an alloy it also counts how the atoms share the space.", "Our own script averages the atoms' charges, and gives any maximum of the density on a bond between two like atoms of a non-metal or metalloid to those atoms.", "Electrons between the atoms, as in an electride, count as an atom's unless the density has a maximum there."], "structure": {"cell": {"a": 11.658, "b": 4.356, "c": 15.575, "beta": 108.66}, "sites": [["Sr", "4i", 0.0217, 0, 0.3909], ["Sr", "4i", 0.1071, 0, 0.9196], ["Sr", "4i", 0.2503, 0, 0.2426], ["Ni", "4i", 0.2748, 0, 0.6101], ["Zn", "4i", 0.3072, 0, 0.4613], ["Zn", "4i", 0.4058, 0, 0.9194], ["Zn", "4i", 0.4422, 0, 0.7569]], "relaxed_in": "r²SCAN", "starting_structure": "a calculated one from the Alexandria database"}, "values": {"mean_charges_e": {"Sr": 1.24, "Ni": -0.94, "Zn": -0.93}, "charges_of_unlike_sites_e": {"Sr1": 1.27, "Sr2": 1.22, "Sr3": 1.22, "Zn1": -0.47, "Zn2": -1.22, "Zn3": -1.09}, "mean_basin_volumes_Å3": {"Sr": 23.0, "Ni": 23.5, "Zn": 31.6}}, "ground_state": {"method": "r²SCAN", "program": "our DFT code", "energy_above_hull_meV_per_atom": 35, "magnetic_order": "none"}, "run_times": {"this_property": ["Our DFT code, r²SCAN single point with Bader charges (14 atoms, 288 k-points): 31 s on 16 vCPUs (AMD EPYC)."]}}